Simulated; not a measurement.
{"formula": "SrCuAs2O7", "space_group": "P2_1/c", "property": "infrared spectrum", "method": {"name": "r²SCAN, from the harmonic vibrations at Γ and the Born charges, with those charges from Berry phases, and with the electronic permittivity in HSE06", "program": "dft", "known_error": "In our tests of r²SCAN on 200 measured infrared and Raman lines of 41 crystals, half of the frequencies were within 1.6% and nine in ten within 7%, soft ones worst, but no intensity was compared with a measurement; none of those tests was on a magnet."}, "notes": ["In our tests HSE06's electronic permittivity was 5% below the measured one in MnO, and 7 to 25% below PBEsol+U's in four oxides.", "By symmetry, the optical modes are 33Ag + 33Bg, seen in Raman spectra alone; and 32Au + 31Bu, seen in infrared spectra alone.", "Only a few kinds of bond are examined in naming a mode's motion, so it may also stretch others.", "The lines are at their harmonic, transverse frequencies. Stability away from Γ wasn't calculated. Intensities are areas, averaged over directions and for a mole of the formula as it's written. A relative one has the largest as 100, and is null where symmetry forbids the line. Brackets give the direction of the field that is absorbed. Only the main shares of the kinetic energy are given.", "The remaining notes are on the crystal's structure and ground state.", "r²SCAN can choose the wrong magnetic order, or give one to a crystal that really has none."], "caution": "The crystal's structure or ground state is in some doubt; see the notes after the results.", "values": {"infrared_active_lines": 63, "strongest_line_cm-1": 814, "its_intensity_km_per_mol": 582, "total_intensity_km_per_mol": 5728, "highest_polar_longitudinal_frequency_cm-1": 932, "lines": [{"frequency_cm-1": 58, "symmetry": "Ag", "relative_intensity": null, "raman_active": true, "kinetic_energy": "Sr 47%, As 26%, O 18%"}, {"frequency_cm-1": 68, "symmetry": "Bg", "relative_intensity": null, "raman_active": true, "kinetic_energy": "Sr 33%, As 30%, O 25%"}, {"frequency_cm-1": 76, "symmetry": "Bu (⊥ b)", "relative_intensity": 0, "raman_active": false, "kinetic_energy": "As 52%, O 32%, Cu 16%", "motion": "shifts As₂O₇ groups"}, {"frequency_cm-1": 79, "symmetry": "Au (∥ b)", "relative_intensity": 0, "raman_active": false, "kinetic_energy": "As 31%, Cu 31%, O 28%"}, {"frequency_cm-1": 85, "symmetry": "Ag", "relative_intensity": null, "raman_active": true, "kinetic_energy": "Sr 63%, O 15%"}, {"frequency_cm-1": 89, "symmetry": "Au (∥ b)", "relative_intensity": 3, "raman_active": false, "kinetic_energy": "Sr 54%, O 21%, As 17%"}, {"frequency_cm-1": 93, "symmetry": "Ag", "relative_intensity": null, "raman_active": true, "kinetic_energy": "Sr 39%, As 27%, O 26%"}, {"frequency_cm-1": 95, "symmetry": "Au (∥ b)", "relative_intensity": 0, "raman_active": false, "kinetic_energy": "Sr 73%"}, {"frequency_cm-1": 98, "symmetry": "Bg", "relative_intensity": null, "raman_active": true, "kinetic_energy": "As 37%, O 29%, Cu 24%"}, {"frequency_cm-1": 99, "symmetry": "Ag", "relative_intensity": null, "raman_active": true, "kinetic_energy": "As 40%, O 34%, Cu 24%"}, {"frequency_cm-1": 99, "symmetry": "Bu (⊥ b)", "relative_intensity": 7, "raman_active": false, "kinetic_energy": "Sr 61%"}, {"frequency_cm-1": 103, "symmetry": "Bg", "relative_intensity": null, "raman_active": true, "kinetic_energy": "Sr 46%, O 25%"}, {"frequency_cm-1": 113, "symmetry": "Bg", "relative_intensity": null, "raman_active": true, "kinetic_energy": "Sr 34%, As 27%, O 23%"}, {"frequency_cm-1": 114, "symmetry": "Au (∥ b)", "relative_intensity": 0, "raman_active": false, "kinetic_energy": "Cu 33%, O 26%, Sr 21%"}, {"frequency_cm-1": 114, "symmetry": "Ag", "relative_intensity": null, "raman_active": true, "kinetic_energy": "O 47%, As 37%", "motion": "shifts As₂O₇ groups"}, {"frequency_cm-1": 115, "symmetry": "Bg", "relative_intensity": null, "raman_active": true, "kinetic_energy": "O 41%, As 30%"}, {"frequency_cm-1": 117, "symmetry": "Bu (⊥ b)", "relative_intensity": 2, "raman_active": false, "kinetic_energy": "O 33%, Sr 32%, As 28%"}, {"frequency_cm-1": 122, "symmetry": "Ag", "relative_intensity": null, "raman_active": true, "kinetic_energy": "Cu 40%, Sr 34%"}, {"frequency_cm-1": 123, "symmetry": "Au (∥ b)", "relative_intensity": 0, "raman_active": false, "kinetic_energy": "Sr 61%, O 27%"}, {"frequency_cm-1": 125, "symmetry": "Bg", "relative_intensity": null, "raman_active": true, "kinetic_energy": "Sr 43%, Cu 22%, As 19%"}, {"frequency_cm-1": 126, "symmetry": "Ag", "relative_intensity": null, "raman_active": true, "kinetic_energy": "Sr 69%"}, {"frequency_cm-1": 130, "symmetry": "Bu (⊥ b)", "relative_intensity": 6, "raman_active": false, "kinetic_energy": "Sr 44%, O 35%, As 16%"}, {"frequency_cm-1": 132, "symmetry": "Au (∥ b)", "relative_intensity": 0, "raman_active": false, "kinetic_energy": "O 51%, As 42%", "motion": "shifts As₂O₇ groups"}, {"frequency_cm-1": 137, "symmetry": "Bg", "relative_intensity": null, "raman_active": true, "kinetic_energy": "O 44%, As 34%, Sr 18%"}, {"frequency_cm-1": 139, "symmetry": "Bu (⊥ b)", "relative_intensity": 0, "raman_active": false, "kinetic_energy": "O 56%, Sr 20%, Cu 17%"}, {"frequency_cm-1": 149, "symmetry": "Au (∥ b)", "relative_intensity": 0, "raman_active": false, "kinetic_energy": "O 59%, As 17%, Sr 16%"}, {"frequency_cm-1": 149, "symmetry": "Ag", "relative_intensity": null, "raman_active": true, "kinetic_energy": "O 45%, As 40%"}, {"frequency_cm-1": 150, "symmetry": "Bu (⊥ b)", "relative_intensity": 22, "raman_active": false, "kinetic_energy": "Cu 41%, O 30%"}, {"frequency_cm-1": 152, "symmetry": "Au (∥ b)", "relative_intensity": 0, "raman_active": false, "kinetic_energy": "As 32%, Cu 31%, O 31%"}, {"frequency_cm-1": 155, "symmetry": "Bg", "relative_intensity": null, "raman_active": true, "kinetic_energy": "O 43%, As 29%, Sr 18%"}, {"frequency_cm-1": 156, "symmetry": "Au (∥ b)", "relative_intensity": 0, "raman_active": false, "kinetic_energy": "As 39%, O 35%"}, {"frequency_cm-1": 159, "symmetry": "Bg", "relative_intensity": null, "raman_active": true, "kinetic_energy": "O 50%, As 21%, Cu 17%"}, {"frequency_cm-1": 160, "symmetry": "Ag", "relative_intensity": null, "raman_active": true, "kinetic_energy": "O 59%, Cu 29%"}, {"frequency_cm-1": 162, "symmetry": "Bu (⊥ b)", "relative_intensity": 12, "raman_active": false, "kinetic_energy": "Sr 46%, O 37%"}, {"frequency_cm-1": 170, "symmetry": "Ag", "relative_intensity": null, "raman_active": true, "kinetic_energy": "O 43%, As 37%", "motion": "turns As₂O₇ groups"}, {"frequency_cm-1": 171, "symmetry": "Bg", "relative_intensity": null, "raman_active": true, "kinetic_energy": "Sr 36%, O 35%, Cu 18%"}, {"frequency_cm-1": 180, "symmetry": "Bu (⊥ b)", "relative_intensity": 2, "raman_active": false, "kinetic_energy": "O 42%, As 33%, Sr 17%"}, {"frequency_cm-1": 186, "symmetry": "Ag", "relative_intensity": null, "raman_active": true, "kinetic_energy": "O 51%, Cu 26%, As 19%"}, {"frequency_cm-1": 187, "symmetry": "Au (∥ b)", "relative_intensity": 6, "raman_active": false, "kinetic_energy": "O 59%, Cu 16%"}, {"frequency_cm-1": 191, "symmetry": "Bg", "relative_intensity": null, "raman_active": true, "kinetic_energy": "O 39%, Sr 24%, As 22%"}, {"frequency_cm-1": 195, "symmetry": "Ag", "relative_intensity": null, "raman_active": true, "kinetic_energy": "O 72%, As 19%", "motion": "bends As₂O₇ groups"}, {"frequency_cm-1": 197, "symmetry": "Au (∥ b)", "relative_intensity": 0, "raman_active": false, "kinetic_energy": "O 61%, Cu 17%, As 17%"}, {"frequency_cm-1": 198, "symmetry": "Bu (⊥ b)", "relative_intensity": 6, "raman_active": false, "kinetic_energy": "O 79%", "motion": "bends As₂O₇ groups"}, {"frequency_cm-1": 211, "symmetry": "Bg", "relative_intensity": null, "raman_active": true, "kinetic_energy": "O 45%, Cu 38%"}, {"frequency_cm-1": 212, "symmetry": "Bu (⊥ b)", "relative_intensity": 4, "raman_active": false, "kinetic_energy": "O 44%, As 33%", "motion": "bends As₂O₇ groups"}, {"frequency_cm-1": 213, "symmetry": "Au (∥ b)", "relative_intensity": 0, "raman_active": false, "kinetic_energy": "O 58%, As 34%", "motion": "bends As₂O₇ groups"}, {"frequency_cm-1": 219, "symmetry": "Ag", "relative_intensity": null, "raman_active": true, "kinetic_energy": "O 47%, As 28%, Cu 19%"}, {"frequency_cm-1": 221, "symmetry": "Bg", "relative_intensity": null, "raman_active": true, "kinetic_energy": "O 56%, As 22%, Cu 21%"}, {"frequency_cm-1": 227, "symmetry": "Bu (⊥ b)", "relative_intensity": 0, "raman_active": false, "kinetic_energy": "Cu 42%, O 41%"}, {"frequency_cm-1": 233, "symmetry": "Bu (⊥ b)", "relative_intensity": 8, "raman_active": false, "kinetic_energy": "O 57%, Cu 26%, As 16%"}, {"frequency_cm-1": 246, "symmetry": "Bg", "relative_intensity": null, "raman_active": true, "kinetic_energy": "O 70%, As 22%", "motion": "bends As₂O₇ groups"}, {"frequency_cm-1": 247, "symmetry": "Ag", "relative_intensity": null, "raman_active": true, "kinetic_energy": "O 83%", "motion": "bends As₂O₇ groups"}, {"frequency_cm-1": 257, "symmetry": "Au (∥ b)", "relative_intensity": 3, "raman_active": false, "kinetic_energy": "O 59%, Cu 23%, As 17%", "motion": "bends As₂O₇ groups"}, {"frequency_cm-1": 259, "symmetry": "Ag", "relative_intensity": null, "raman_active": true, "kinetic_energy": "O 54%, As 39%", "motion": "bends As₂O₇ groups"}, {"frequency_cm-1": 263, "symmetry": "Au (∥ b)", "relative_intensity": 25, "raman_active": false, "kinetic_energy": "O 70%, As 17%", "motion": "bends As₂O₇ groups"}, {"frequency_cm-1": 268, "symmetry": "Bu (⊥ b)", "relative_intensity": 0, "raman_active": false, "kinetic_energy": "O 62%, As 26%", "motion": "bends As₂O₇ groups"}, {"frequency_cm-1": 274, "symmetry": "Ag", "relative_intensity": null, "raman_active": true, "kinetic_energy": "O 66%, Cu 20%", "motion": "bends As₂O₇ groups"}, {"frequency_cm-1": 276, "symmetry": "Bu (⊥ b)", "relative_intensity": 11, "raman_active": false, "kinetic_energy": "O 75%, As 17%", "motion": "bends As₂O₇ groups"}, {"frequency_cm-1": 277, "symmetry": "Bg", "relative_intensity": null, "raman_active": true, "kinetic_energy": "O 57%, As 25%, Cu 17%", "motion": "bends As₂O₇ groups"}, {"frequency_cm-1": 282, "symmetry": "Bg", "relative_intensity": null, "raman_active": true, "kinetic_energy": "O 73%, As 15%", "motion": "bends As₂O₇ groups"}, {"frequency_cm-1": 288, "symmetry": "Au (∥ b)", "relative_intensity": 0, "raman_active": false, "kinetic_energy": "O 86%", "motion": "bends As₂O₇ groups"}, {"frequency_cm-1": 291, "symmetry": "Au (∥ b)", "relative_intensity": 10, "raman_active": false, "kinetic_energy": "O 58%, Cu 22%, As 20%", "motion": "bends As₂O₇ groups"}, {"frequency_cm-1": 298, "symmetry": "Au (∥ b)", "relative_intensity": 2, "raman_active": false, "kinetic_energy": "O 67%, Cu 23%", "motion": "bends As₂O₇ groups"}, {"frequency_cm-1": 299, "symmetry": "Bu (⊥ b)", "relative_intensity": 11, "raman_active": false, "kinetic_energy": "O 57%, As 33%", "motion": "bends As₂O₇ groups"}, {"frequency_cm-1": 309, "symmetry": "Bg", "relative_intensity": null, "raman_active": true, "kinetic_energy": "O 65%, As 32%", "motion": "bends As₂O₇ groups"}, {"frequency_cm-1": 311, "symmetry": "Bu (⊥ b)", "relative_intensity": 11, "raman_active": false, "kinetic_energy": "O 86%", "motion": "bends As₂O₇ groups"}, {"frequency_cm-1": 316, "symmetry": "Ag", "relative_intensity": null, "raman_active": true, "kinetic_energy": "O 70%, Cu 15%", "motion": "bends As₂O₇ groups"}, {"frequency_cm-1": 322, "symmetry": "Bu (⊥ b)", "relative_intensity": 0, "raman_active": false, "kinetic_energy": "O 89%", "motion": "bends As₂O₇ groups"}, {"frequency_cm-1": 324, "symmetry": "Au (∥ b)", "relative_intensity": 2, "raman_active": false, "kinetic_energy": "O 91%", "motion": "bends As₂O₇ groups"}, {"frequency_cm-1": 328, "symmetry": "Ag", "relative_intensity": null, "raman_active": true, "kinetic_energy": "O 81%", "motion": "bends As₂O₇ groups"}, {"frequency_cm-1": 331, "symmetry": "Bg", "relative_intensity": null, "raman_active": true, "kinetic_energy": "O 80%", "motion": "bends As₂O₇ groups"}, {"frequency_cm-1": 351, "symmetry": "Bg", "relative_intensity": null, "raman_active": true, "kinetic_energy": "O 92%", "motion": "bends As₂O₇ groups"}, {"frequency_cm-1": 352, "symmetry": "Ag", "relative_intensity": null, "raman_active": true, "kinetic_energy": "O 90%", "motion": "bends As₂O₇ groups"}, {"frequency_cm-1": 354, "symmetry": "Bu (⊥ b)", "relative_intensity": 20, "raman_active": false, "kinetic_energy": "O 72%, As 23%", "motion": "bends As₂O₇ groups"}, {"frequency_cm-1": 357, "symmetry": "Au (∥ b)", "relative_intensity": 31, "raman_active": false, "kinetic_energy": "O 75%, As 22%", "motion": "bends As₂O₇ groups"}, {"frequency_cm-1": 375, "symmetry": "Au (∥ b)", "relative_intensity": 61, "raman_active": false, "kinetic_energy": "O 79%, As 19%", "motion": "bends As₂O₇ groups"}, {"frequency_cm-1": 375, "symmetry": "Ag", "relative_intensity": null, "raman_active": true, "kinetic_energy": "O 76%, As 22%", "motion": "bends As₂O₇ groups"}, {"frequency_cm-1": 379, "symmetry": "Bg", "relative_intensity": null, "raman_active": true, "kinetic_energy": "O 82%, As 16%", "motion": "bends As₂O₇ groups"}, {"frequency_cm-1": 382, "symmetry": "Ag", "relative_intensity": null, "raman_active": true, "kinetic_energy": "O 78%, As 18%", "motion": "bends As₂O₇ groups"}, {"frequency_cm-1": 394, "symmetry": "Bu (⊥ b)", "relative_intensity": 15, "raman_active": false, "kinetic_energy": "O 87%", "motion": "bends As₂O₇ groups"}, {"frequency_cm-1": 395, "symmetry": "Ag", "relative_intensity": null, "raman_active": true, "kinetic_energy": "O 92%", "motion": "bends As₂O₇ groups"}, {"frequency_cm-1": 397, "symmetry": "Au (∥ b)", "relative_intensity": 0, "raman_active": false, "kinetic_energy": "O 89%", "motion": "bends As₂O₇ groups"}, {"frequency_cm-1": 399, "symmetry": "Bg", "relative_intensity": null, "raman_active": true, "kinetic_energy": "O 92%", "motion": "bends As₂O₇ groups"}, {"frequency_cm-1": 417, "symmetry": "Bu (⊥ b)", "relative_intensity": 64, "raman_active": false, "kinetic_energy": "O 90%", "motion": "bends As₂O₇ groups"}, {"frequency_cm-1": 428, "symmetry": "Bg", "relative_intensity": null, "raman_active": true, "kinetic_energy": "O 94%", "motion": "bends As₂O₇ groups"}, {"frequency_cm-1": 441, "symmetry": "Bu (⊥ b)", "relative_intensity": 9, "raman_active": false, "kinetic_energy": "O 80%, As 17%", "motion": "bends As₂O₇ groups"}, {"frequency_cm-1": 446, "symmetry": "Ag", "relative_intensity": null, "raman_active": true, "kinetic_energy": "O 85%", "motion": "bends As₂O₇ groups"}, {"frequency_cm-1": 459, "symmetry": "Bg", "relative_intensity": null, "raman_active": true, "kinetic_energy": "O 87%", "motion": "bends As₂O₇ groups"}, {"frequency_cm-1": 464, "symmetry": "Au (∥ b)", "relative_intensity": 7, "raman_active": false, "kinetic_energy": "O 84%", "motion": "bends As₂O₇ groups"}, {"frequency_cm-1": 470, "symmetry": "Bg", "relative_intensity": null, "raman_active": true, "kinetic_energy": "O 81%", "motion": "bends As₂O₇ groups"}, {"frequency_cm-1": 473, "symmetry": "Ag", "relative_intensity": null, "raman_active": true, "kinetic_energy": "O 86%", "motion": "bends As₂O₇ groups"}, {"frequency_cm-1": 478, "symmetry": "Bu (⊥ b)", "relative_intensity": 6, "raman_active": false, "kinetic_energy": "O 92%", "motion": "bends As₂O₇ groups"}, {"frequency_cm-1": 480, "symmetry": "Au (∥ b)", "relative_intensity": 0, "raman_active": false, "kinetic_energy": "O 78%", "motion": "bends As₂O₇ groups"}, {"frequency_cm-1": 490, "symmetry": "Au (∥ b)", "relative_intensity": 14, "raman_active": false, "kinetic_energy": "O 84%", "motion": "bends As₂O₇ groups"}, {"frequency_cm-1": 496, "symmetry": "Ag", "relative_intensity": null, "raman_active": true, "kinetic_energy": "O 79%", "motion": "bends As₂O₇ groups"}, {"frequency_cm-1": 502, "symmetry": "Bu (⊥ b)", "relative_intensity": 22, "raman_active": false, "kinetic_energy": "O 73%, As 15%", "motion": "bends As₂O₇ groups"}, {"frequency_cm-1": 507, "symmetry": "Bg", "relative_intensity": null, "raman_active": true, "kinetic_energy": "O 75%", "motion": "bends As₂O₇ groups"}, {"frequency_cm-1": 567, "symmetry": "Bu (⊥ b)", "relative_intensity": 12, "raman_active": false, "kinetic_energy": "O 80%, As 20%", "motion": "stretches As–O symmetrically"}, {"frequency_cm-1": 574, "symmetry": "Au (∥ b)", "relative_intensity": 16, "raman_active": false, "kinetic_energy": "O 81%, As 19%", "motion": "stretches As–O symmetrically"}, {"frequency_cm-1": 590, "symmetry": "Bg", "relative_intensity": null, "raman_active": true, "kinetic_energy": "O 78%, As 21%", "motion": "stretches As–O symmetrically"}, {"frequency_cm-1": 590, "symmetry": "Ag", "relative_intensity": null, "raman_active": true, "kinetic_energy": "O 77%, As 23%", "motion": "stretches As–O symmetrically"}, {"frequency_cm-1": 753, "symmetry": "Ag", "relative_intensity": null, "raman_active": true, "kinetic_energy": "O 88%", "motion": "stretches As–O"}, {"frequency_cm-1": 758, "symmetry": "Bu (⊥ b)", "relative_intensity": 71, "raman_active": false, "kinetic_energy": "O 90%", "motion": "stretches As–O"}, {"frequency_cm-1": 758, "symmetry": "Bg", "relative_intensity": null, "raman_active": true, "kinetic_energy": "O 86%", "motion": "stretches As–O"}, {"frequency_cm-1": 768, "symmetry": "Au (∥ b)", "relative_intensity": 69, "raman_active": false, "kinetic_energy": "O 91%", "motion": "stretches As–O"}, {"frequency_cm-1": 781, "symmetry": "Ag", "relative_intensity": null, "raman_active": true, "kinetic_energy": "O 84%, As 16%", "motion": "stretches As–O antisymmetrically"}, {"frequency_cm-1": 788, "symmetry": "Bg", "relative_intensity": null, "raman_active": true, "kinetic_energy": "O 85%, As 15%", "motion": "stretches As–O antisymmetrically"}, {"frequency_cm-1": 790, "symmetry": "Au (∥ b)", "relative_intensity": 36, "raman_active": false, "kinetic_energy": "O 83%, As 17%", "motion": "stretches As–O antisymmetrically"}, {"frequency_cm-1": 791, "symmetry": "Bu (⊥ b)", "relative_intensity": 51, "raman_active": false, "kinetic_energy": "O 82%, As 18%", "motion": "stretches As–O antisymmetrically"}, {"frequency_cm-1": 808, "symmetry": "Au (∥ b)", "relative_intensity": 54, "raman_active": false, "kinetic_energy": "O 83%, As 17%", "motion": "stretches As–O antisymmetrically"}, {"frequency_cm-1": 811, "symmetry": "Ag", "relative_intensity": null, "raman_active": true, "kinetic_energy": "O 85%, As 15%", "motion": "stretches As–O antisymmetrically"}, {"frequency_cm-1": 814, "symmetry": "Bu (⊥ b)", "relative_intensity": 100, "raman_active": false, "kinetic_energy": "O 86%", "motion": "stretches As–O"}, {"frequency_cm-1": 815, "symmetry": "Bg", "relative_intensity": null, "raman_active": true, "kinetic_energy": "O 89%", "motion": "stretches As–O"}, {"frequency_cm-1": 818, "symmetry": "Ag", "relative_intensity": null, "raman_active": true, "kinetic_energy": "O 86%", "motion": "stretches As–O"}, {"frequency_cm-1": 837, "symmetry": "Bu (⊥ b)", "relative_intensity": 35, "raman_active": false, "kinetic_energy": "O 92%", "motion": "stretches As–O"}, {"frequency_cm-1": 841, "symmetry": "Bg", "relative_intensity": null, "raman_active": true, "kinetic_energy": "O 84%, As 16%", "motion": "stretches As–O"}, {"frequency_cm-1": 848, "symmetry": "Au (∥ b)", "relative_intensity": 4, "raman_active": false, "kinetic_energy": "O 93%", "motion": "stretches As–O"}, {"frequency_cm-1": 874, "symmetry": "Au (∥ b)", "relative_intensity": 20, "raman_active": false, "kinetic_energy": "O 94%", "motion": "stretches As–O"}, {"frequency_cm-1": 875, "symmetry": "Ag", "relative_intensity": null, "raman_active": true, "kinetic_energy": "O 94%", "motion": "stretches As–O"}, {"frequency_cm-1": 880, "symmetry": "Bu (⊥ b)", "relative_intensity": 36, "raman_active": false, "kinetic_energy": "O 90%", "motion": "stretches As–O"}, {"frequency_cm-1": 880, "symmetry": "Bg", "relative_intensity": null, "raman_active": true, "kinetic_energy": "O 92%", "motion": "stretches As–O"}, {"frequency_cm-1": 889, "symmetry": "Bu (⊥ b)", "relative_intensity": 24, "raman_active": false, "kinetic_energy": "O 82%, As 18%", "motion": "stretches As–O antisymmetrically"}, {"frequency_cm-1": 889, "symmetry": "Ag", "relative_intensity": null, "raman_active": true, "kinetic_energy": "O 84%, As 16%", "motion": "stretches As–O"}, {"frequency_cm-1": 890, "symmetry": "Bg", "relative_intensity": null, "raman_active": true, "kinetic_energy": "O 84%, As 16%", "motion": "stretches As–O antisymmetrically"}, {"frequency_cm-1": 897, "symmetry": "Au (∥ b)", "relative_intensity": 17, "raman_active": false, "kinetic_energy": "O 80%, As 20%", "motion": "stretches As–O antisymmetrically"}, {"frequency_cm-1": 901, "symmetry": "Ag", "relative_intensity": null, "raman_active": true, "kinetic_energy": "O 82%, As 18%", "motion": "stretches As–O antisymmetrically"}, {"frequency_cm-1": 901, "symmetry": "Bg", "relative_intensity": null, "raman_active": true, "kinetic_energy": "O 81%, As 19%", "motion": "stretches As–O antisymmetrically"}, {"frequency_cm-1": 905, "symmetry": "Bu (⊥ b)", "relative_intensity": 29, "raman_active": false, "kinetic_energy": "O 81%, As 19%", "motion": "stretches As–O antisymmetrically"}, {"frequency_cm-1": 918, "symmetry": "Au (∥ b)", "relative_intensity": 1, "raman_active": false, "kinetic_energy": "O 79%, As 21%", "motion": "stretches As–O antisymmetrically"}]}, "structure": {"cell": {"a": 5.603, "b": 8.278, "c": 13.851, "beta": 111.9}, "sites": [["Sr", "4e", 0.0055, 0.1608, 0.216], ["Cu", "4e", 0.3228, 0.6392, 0.6188], ["As", "4e", 0.3311, 0.1864, 0.0059], ["As", "4e", 0.4045, 0.0296, 0.6571], ["O", "4e", 0.0977, 0.1619, 0.8909], ["O", "4e", 0.1589, 0.0512, 0.6951], ["O", "4e", 0.2778, 0.0955, 0.1056], ["O", "4e", 0.3144, 0.1057, 0.5311], ["O", "4e", 0.3274, 0.627, 0.7655], ["O", "4e", 0.3604, 0.6508, 0.4819], ["O", "4e", 0.4961, 0.1599, 0.3472]], "relaxed_in": "r²SCAN", "starting_structure": "a calculated one from the Materials Project"}, "ground_state": {"method": "r²SCAN", "program": "dft", "energy_above_hull_meV_per_atom": 0, "magnetic_order": "antiferromagnetic"}, "notes_on_the_results": {"notes": ["The Born charges, as means over directions and each element's atoms, are 2.65 for Sr, 2.02 for Cu, 3.61 for As and −1.70 for O. A line's dipole needn't follow from the mean Born charges, since their principal values run from 1.45 to 2.41 for Cu, from 2.90 to 4.30 for As and from −3.40 to −0.87 for O.", "The remaining notes are on the crystal's structure and ground state.", "Without a U, the gap in r²SCAN of a compound with moments on an open d shell can be several times too narrow."]}, "run_times": {"this_property": ["r²SCAN finite-difference Γ-point phonons with their ground state (44 atoms, 30 k-points, spin-polarised): 2.0 h on 16 vCPUs (Intel Xeon).", "r²SCAN single point with Berry-phase polarisation, 67 runs (44 atoms, 60 k-points, spin-polarised): 50 s to 4.4 min each on 16 vCPUs, summing to 2.7 h.", "HSE06 single point (44 atoms, 12 k-points, spin-polarised): 2.1 min on 16 vCPUs (AMD EPYC).", "HSE06 DFPT permittivity and Born charges with their ground state (44 atoms, 12 k-points, further k-points of its own for the field's response, spin-polarised): 34 min on 32 vCPUs (Intel Xeon).", "Together these used 94 vCPU-hours."]}}